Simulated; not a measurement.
{"series": "In adatoms on metals' fcc (110) faces", "what_changes": "the substrate's metal", "about": "These values are gathered from the members' own records, and the series may have further members that aren't given here. A pair of members is compared in the methods that have both. The methods disagree on it if two put it in opposite orders, each by more than any stated margin, and it's otherwise too close to tell if one is within that margin. Signs are counted likewise. A percentage is null where the mean size is within the margin. Agreement between methods doesn't show that they're right.", "quantities": [{"quantity": "barrier for hopping, in the easiest direction, in eV", "methods_and_checks": ["Plane-wave PAW in the DFT code. Sites and paths were searched on a learned potential that was corrected to each member's first method, and were converged in every semilocal one, while any hybrid's values are single points. A barrier for hopping is the highest saddle on the lowest route that was found from the adatom's lowest site to a copy of it, less that site's energy. On flat faces, mostly of metals, r²SCAN+rVV10's barriers have a median error of 26% against 87 measurements, which misses our mark of 20%."], "members": [{"member": "Al(110)", "r²SCAN+rVV10": 0.421, "PBEsol": 0.406, "RPBE": 0.341}, {"member": "Cu(110)", "r²SCAN+rVV10": 0.212, "PBEsol": 0.215, "RPBE": 0.157}, {"member": "Rh(110)", "note": "Its own record lists a doubt.", "PBEsol": 0.358, "r²SCAN+rVV10": 0.304, "RPBE": 0.272}, {"member": "Ag(110)", "r²SCAN+rVV10": 0.207, "PBEsol": 0.228, "RPBE": 0.143}, {"member": "Ir(110)", "note": "Its own record lists a doubt.", "PBEsol": 0.344, "r²SCAN+rVV10": 0.338, "RPBE": 0.241}], "agreement": {"margin": 0.02, "all methods": {"on_each_member's_sign": {"agree": 5, "disagree": 0}, "on_each_pair's_order": {"agree": 8, "disagree": 1, "too_close_to_tell": 1}}, "PBEsol against r²SCAN+rVV10": {"on_each_member's_sign": {"agree": 5, "disagree": 0}, "on_each_pair's_order": {"agree": 8, "disagree": 0, "too_close_to_tell": 2}, "mean_difference": 0.0138, "mean_absolute_difference_as_percent_of_the_mean_size": 6.7, "mean_absolute_difference_in_changes_between_members_as_percent_of_their_mean_size": 28.2}, "RPBE against r²SCAN+rVV10": {"on_each_member's_sign": {"agree": 5, "disagree": 0}, "on_each_pair's_order": {"agree": 8, "disagree": 1, "too_close_to_tell": 1}, "mean_difference": -0.0656, "mean_absolute_difference_as_percent_of_the_mean_size": 22.1, "mean_absolute_difference_in_changes_between_members_as_percent_of_their_mean_size": 28.0}}}, {"quantity": "barrier for hopping, in any other direction, in eV", "methods_and_checks": ["Plane-wave PAW in the DFT code. Sites and paths were searched on a learned potential that was corrected to each member's first method, and were converged in every semilocal one, while any hybrid's values are single points. A barrier for hopping is the highest saddle on the lowest route that was found from the adatom's lowest site to a copy of it, less that site's energy. On flat faces, mostly of metals, r²SCAN+rVV10's barriers have a median error of 26% against 87 measurements, which misses our mark of 20%."], "members": [{"member": "Al(110)", "r²SCAN+rVV10": 0.705, "PBEsol": 0.716, "RPBE": 0.517}, {"member": "Cu(110)", "r²SCAN+rVV10": 0.717, "PBEsol": 0.725, "RPBE": 0.506}, {"member": "Rh(110)", "note": "Its own record lists a doubt.", "PBEsol": 1.083, "r²SCAN+rVV10": 1.037, "RPBE": 0.798}, {"member": "Ag(110)", "r²SCAN+rVV10": 0.723, "PBEsol": 0.734, "RPBE": 0.487}, {"member": "Ir(110)", "note": "Its own record lists a doubt.", "PBEsol": 0.993, "r²SCAN+rVV10": 0.976, "RPBE": 0.696}], "agreement": {"margin": 0.02, "all methods": {"on_each_member's_sign": {"agree": 5, "disagree": 0}, "on_each_pair's_order": {"agree": 7, "disagree": 0, "too_close_to_tell": 3}}, "PBEsol against r²SCAN+rVV10": {"on_each_member's_sign": {"agree": 5, "disagree": 0}, "on_each_pair's_order": {"agree": 7, "disagree": 0, "too_close_to_tell": 3}, "mean_difference": 0.0186, "mean_absolute_difference_as_percent_of_the_mean_size": 2.2, "mean_absolute_difference_in_changes_between_members_as_percent_of_their_mean_size": 8.9}, "RPBE against r²SCAN+rVV10": {"on_each_member's_sign": {"agree": 5, "disagree": 0}, "on_each_pair's_order": {"agree": 7, "disagree": 0, "too_close_to_tell": 3}, "mean_difference": -0.231, "mean_absolute_difference_as_percent_of_the_mean_size": 27.8, "mean_absolute_difference_in_changes_between_members_as_percent_of_their_mean_size": 23.0}}}, {"quantity": "barrier for exchange with a surface atom, in eV", "methods_and_checks": ["Plane-wave PAW in the DFT code. Sites and paths were searched on a learned potential that was corrected to each member's first method, and were converged in every semilocal one, while any hybrid's values are single points. In an exchange the adatom takes a surface atom's place, and that atom becomes the adatom. On flat faces, mostly of metals, r²SCAN+rVV10's barriers have a median error of 26% against 87 measurements, which misses our mark of 20%."], "members": [{"member": "Al(110)", "r²SCAN+rVV10": 0.613, "PBEsol": 0.553, "RPBE": 0.543}, {"member": "Cu(110)", "r²SCAN+rVV10": 0.321, "PBEsol": 0.323, "RPBE": 0.273}, {"member": "Rh(110)", "note": "Its own record lists a doubt.", "PBEsol": 0.909, "r²SCAN+rVV10": 0.717, "RPBE": 0.782}, {"member": "Ag(110)", "r²SCAN+rVV10": 0.223, "PBEsol": 0.254, "RPBE": 0.174}, {"member": "Ir(110)", "note": "Its own record lists a doubt.", "PBEsol": 1.239, "r²SCAN+rVV10": 1.123, "RPBE": 1.063}], "agreement": {"margin": 0.02, "all methods": {"on_each_member's_sign": {"agree": 5, "disagree": 0}, "on_each_pair's_order": {"agree": 10, "disagree": 0}}, "PBEsol against r²SCAN+rVV10": {"on_each_member's_sign": {"agree": 5, "disagree": 0}, "on_each_pair's_order": {"agree": 10, "disagree": 0}, "mean_difference": 0.0562, "mean_absolute_difference_as_percent_of_the_mean_size": 13.4, "mean_absolute_difference_in_changes_between_members_as_percent_of_their_mean_size": 28.1}, "RPBE against r²SCAN+rVV10": {"on_each_member's_sign": {"agree": 5, "disagree": 0}, "on_each_pair's_order": {"agree": 10, "disagree": 0}, "mean_difference": -0.0324, "mean_absolute_difference_as_percent_of_the_mean_size": 9.7, "mean_absolute_difference_in_changes_between_members_as_percent_of_their_mean_size": 12.8}}}, {"quantity": "adsorption energy, in eV", "methods_and_checks": ["Plane-wave PAW in the DFT code. Sites and paths were searched on a learned potential that was corrected to each member's first method, and were converged in every semilocal one, while any hybrid's values are single points. An adsorption energy is from the clean slab and the free atom, and is negative where the atom binds. Against 26 measured adsorption energies of metal atoms, nearly all on metals, r²SCAN+rVV10's median error is 26% (0.53 eV; always guessing the measured median gives 15%), and it binds too strongly in 21. That misses our mark of 10%."], "members": [{"member": "Al(110)", "r²SCAN+rVV10": -3.079, "PBEsol": -3.159, "RPBE": -2.452}, {"member": "Cu(110)", "r²SCAN+rVV10": -3.35, "PBEsol": -3.356, "RPBE": -2.446}, {"member": "Rh(110)", "note": "Its own record lists a doubt.", "PBEsol": -4.391, "r²SCAN+rVV10": -4.286, "RPBE": -3.37}, {"member": "Ag(110)", "r²SCAN+rVV10": -3.01, "PBEsol": -3.072, "RPBE": -2.123}, {"member": "Ir(110)", "note": "Its own record lists a doubt.", "PBEsol": -4.51, "r²SCAN+rVV10": -4.535, "RPBE": -3.477}], "agreement": {"margin": 0.02, "all methods": {"on_each_member's_sign": {"agree": 5, "disagree": 0}, "on_each_pair's_order": {"agree": 9, "disagree": 0, "too_close_to_tell": 1}}, "PBEsol against r²SCAN+rVV10": {"on_each_member's_sign": {"agree": 5, "disagree": 0}, "on_each_pair's_order": {"agree": 10, "disagree": 0}, "mean_difference": -0.0456, "mean_absolute_difference_as_percent_of_the_mean_size": 1.5, "mean_absolute_difference_in_changes_between_members_as_percent_of_their_mean_size": 7.8}, "RPBE against r²SCAN+rVV10": {"on_each_member's_sign": {"agree": 5, "disagree": 0}, "on_each_pair's_order": {"agree": 9, "disagree": 0, "too_close_to_tell": 1}, "mean_difference": 0.878, "mean_absolute_difference_as_percent_of_the_mean_size": 24.1, "mean_absolute_difference_in_changes_between_members_as_percent_of_their_mean_size": 20.9}}}]}